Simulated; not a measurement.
{"formula": "Zn3MnS4", "space_group": "P-43m", "property": "band gap", "method": {"name": "HSE06, without phonons or spin–orbit coupling", "program": "dft", "known_error": "In our tests on eight chalcogenides of divalent manganese, HSE06 missed the measured gap by 0.3 eV on average, and was about 1 eV too narrow in the one oxide."}, "notes": ["Whether the gap is direct is judged in the zone of the magnetic cell, which is twice as large as the crystal's primitive cell and folds its bands.", "Excitations within a partly filled d shell can absorb light far below this gap.", "The remaining notes are on the crystal's structure and ground state.", "r²SCAN can choose the wrong magnetic order, or give one to a crystal that really has none."], "caution": "The crystal's structure or ground state is in some doubt; see the notes after the results.", "values": {"band_gap_eV": 3.19, "gap_type": "direct", "least_direct_gap_eV": 3.19}, "structure": {"cell": {"a": 5.44}, "sites": [["Zn", "3c", 0, 0.5, 0.5], ["Mn", "1a", 0, 0, 0], ["S", "4e", 0.2546, 0.2546, 0.2546]], "relaxed_in": "r²SCAN", "starting_structure": "a calculated one from the Alexandria database"}, "ground_state": {"method": "r²SCAN", "program": "dft", "energy_above_hull_meV_per_atom": 17, "band_gap_eV": 2.38, "magnetic_order": "antiferromagnetic"}, "notes_on_the_results": {"notes": ["The remaining notes are on the crystal's structure and ground state.", "Another structure of this formula, one from the Materials Project in space group P3m1, lies 6 meV per atom below the crystal."]}, "run_times": {"this_property": ["HSE06 single point with band energies (16 atoms, 36 k-points, bands at 4 k-points, spin-polarised): 35 s on 16 vCPUs (AMD EPYC)."]}}